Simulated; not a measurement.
{"what": "The least recoil energy that knocks O off a surface, as in sputtering and in the ion step of plasma atomic layer etching", "surface": "bare TiN(100), then modified (added O: 6 in the cell, or 8.4 per nm²)", "kick": "It's given to the O atom, along the outward normal.", "series": "Other records change the material, its ending, the modifier, its coverage, the kicked atoms or the angle.", "method": "Born–Oppenheimer molecular dynamics in plane-wave PAW DFT, with r²SCAN in VASP, a cutoff of 400 eV and no dipole correction. It has a shifted 2×2 mesh, Gaussian smearing of 0.2 eV, whose free energy it follows, and the PAW files N, O and Ti_pv.", "search": "The kicked atoms are given one common velocity, and the rest start still, at 0 K. Velocity Verlet moves them on VASP's forces, with no thermostat and a time step that keeps each move under about 0.1 Å. As bonds stretch, the electrons are solved again from spin-polarised starts, and a lower state is taken. A trial near the threshold then goes back to about where that state became the lower. The energy that it still gains is added to the outward motion of the kicked atoms and their ligands. A trial ends once the leading atom has turned back, or has come clear, with whatever it carries, by 2.5 Å more than the covalent radii's sum and at least 4 Å, or by 0.8 Å less once it's over the whole slab and pulled by under 0.2 eV/Å. One that does neither in 1.6 ps or 700 steps, or that nears the slab's next image, counts as not leaving. One that is clear counts as leaving if it has energy to spare. That is its kinetic energy along the normal, less the binding that remains and the numerical drift of the total energy, of which a hot molecule, or one with atoms that weren't kicked, is charged only its rise's share. The binding comes from the slab and the fragment calculated apart, each neutral and as it stands. Kicks are tried until one that takes it off and one that doesn't lie within 6%. That assumes that a stronger kick never does less, which can fail where the atom runs into others or can take them with it. Where that seemed likely, a weaker kick was tried too.", "limits": "This is one site and one direction, and counts only the first flight. What leaves is taken to be neutral, and the electrons stay in their lowest state that was found. Their total spin is free to change, which a real flight may be too quick for, and would then cost more. There are no vibrations, which would spread the threshold, and no spin–orbit coupling, which would lower it for a heavy open-shell atom. It isn't the ion energy at which sputtering begins, since an ion passes on only part of its energy, and that has to be turned outwards.", "check_against_measurements": "Three thresholds in r²SCAN were checked against electron-beam damage. A threshold's largest part is the energy to free an atom, which was checked by 24 elements' cohesive energies, without zero-point or spin–orbit terms. In r²SCAN those are a mean of 0.36 eV (6%) off, and the differences between elements 0.51 eV (25%), of which 94% have the right sign. The three thresholds meet the marks that were set beforehand, and those differences miss theirs, of 20%. Neither check has a surface of this sort, so it's unchecked.", "slab": "Ti₃₂N₃₂O₆, over 71 Å². The slab was cut from the bulk crystal, with 4 atomic layers. The lowest 2 are held at the bulk's places. The modified layer is the lowest, in r²SCAN+rVV10 in our DFT code, of those that learned potentials proposed after 6,167 trial structures. A plasma leaves a layer that is less ordered, and often thicker. Its lattice is r²SCAN+rVV10's, from our DFT code. Its free atoms were relaxed in r²SCAN in VASP, to a largest force of 0.03 eV/Å.", "threshold_in_r²SCAN": {"eV": 10.5, "between_eV": [10.46, 11.04], "found": "where the spare energy vanishes, by interpolation", "the_O_leaves_just_above_it_as": "O", "ratio_to_the_frozen_removal_energy": 1.2}, "the_kicked_atoms": {"about": "In r²SCAN, before the kick. Bonds are judged by distance, up to 1.25 times the covalent radii's sum, but none is counted between a compound's cations, and only one for an H on a non-metal. Bader's charges scatter by about 0.1 e between like atoms.", "kicked_mass_Da": 16.0, "depth_of_the_O_under_the_highest_atom_Å": 0.0, "bonds_to_the_rest_Å": {"O–Ti": [1.79, 1.89]}, "Bader_charges_e": {"the_kicked_O": -1.08, "mean_of_the_atoms_that_hold_it": {"Ti": 2.12}}}, "frozen_removal_energy": {"about": "The energy to take the kicked atoms far away with every atom frozen, theirs and the slab's, as single points on the r²SCAN structure. The slab and the free atoms are each neutral, and each the lowest that a few starting spins led to. The other methods start from r²SCAN's electronic states, and only rVV10 has long-range dispersion. Nothing relaxes, so it's more than a desorption energy.", "eV": {"r²SCAN": 8.74, "r²SCAN+rVV10": 8.81, "PBEsol": 9.04, "RPBE": 8.14}, "the_methods": "agree that it costs energy", "spread_eV": 0.9, "spread_%_of_r²SCAN's": 10.3, "moments_in_r²SCAN_μB": {"free O": 2, "the slab that is left": 0.0}}, "trials_in_r²SCAN": [{"kick_eV": 10.46, "outcome": "O comes clear, but would fall back", "after_fs": 83, "steps_calculated": 53, "highest_rise_Å": 4.22, "kinetic_energy_along_the_normal_eV": 0.54, "binding_that_remains_eV": 0.52, "spare_eV": -0.01, "gained_by_changes_of_spin_state_eV": 0.02, "drift_of_the_total_energy_%_of_the_kick": 0.2}, {"kick_eV": 11.04, "outcome": "O leaves", "after_fs": 64, "steps_calculated": 49, "highest_rise_Å": 4.1, "kinetic_energy_along_the_normal_eV": 1.46, "binding_that_remains_eV": 0.53, "spare_eV": 0.84, "gained_by_changes_of_spin_state_eV": 0.03, "drift_of_the_total_energy_%_of_the_kick": 0.8}, {"kick_eV": 12.53, "outcome": "O leaves", "after_fs": 46, "steps_calculated": 43, "highest_rise_Å": 3.78, "kinetic_energy_along_the_normal_eV": 3.34, "binding_that_remains_eV": 0.51, "spare_eV": 2.77, "gained_by_changes_of_spin_state_eV": 0.04, "drift_of_the_total_energy_%_of_the_kick": 0.5}], "the_slowest_flight_that_left": {"about": "In r²SCAN, after the kick of 11.04 eV. The rise, the kinetic energy and the pull are along the normal, for the centre of mass of the kicked atoms with any ligands that hung on them, less any that have broken away. Their moment is that within the PAW spheres, which hold only part of it.", "columns": ["fs", "rise_Å", "kinetic_energy_eV", "the_cell's_potential_energy_eV", "pull_back_eV_per_Å", "moment_μB"], "rows": [[4.76, 0.54, 9.72, 1.31, 4.37, 0.0], [10.06, 1.07, 7.0, 3.86, 5.46, 0.0], [15.3, 1.51, 4.97, 5.66, 2.85, 0.83], [22.61, 2.03, 3.63, 6.84, 2.29, 0.95], [31.05, 2.55, 2.63, 7.72, 1.6, 1.12], [40.64, 3.05, 2.01, 8.25, 0.96, 1.2], [51.16, 3.54, 1.65, 8.4, 0.54, 1.23], [62.3, 4.02, 1.48, 8.29, 0.26, 1.29]], "hardest_pull_eV_per_Å": 5.47, "at_a_rise_of_Å": 1.16, "as_O_comes_clear": {"angle_from_the_normal_deg": 28, "kinetic_energy_of_its_sideways_motion_eV": 0.4, "kinetic_energy_of_the_slab_eV": 1.0, "largest_move_of_an_atom_of_the_slab_Å": 0.48}}, "least_energy_of_a_particle_that_could_give_the_kick": {"about": "By the kinematics of one elastic head-on collision, from the r²SCAN threshold. They hold only for one direct hit from behind the atom, as by an electron that has crossed a thin foil, and aren't thresholds for a plasma's ions.", "an_ion_eV": {"He": 16.4, "Ne": 10.6, "Ar": 12.8, "Kr": 19.4, "Xe": 27.0}, "an_electron_keV": 71.4}, "tests_of_the_method": {"The frozen removal energy in r²SCAN on a shifted 4×4 mesh": {"eV": 8.72, "difference_eV": -0.02, "difference_%": -0.2}}, "structure": {"about": "In Å, with atoms counted from 0.", "cell": [[8.449, 0.0, 0.0], [0.0, 8.449, 0.0], [0.0, 0.0, 22.4]], "symbols": ["Ti", "Ti", "Ti", "Ti", "Ti", "Ti", "Ti", "Ti", "N", "N", "N", "N", "N", "N", "N", "N", "Ti", "Ti", "Ti", "Ti", "Ti", "Ti", "Ti", "Ti", "N", "N", "N", "N", "N", "N", "N", "N", "Ti", "Ti", "Ti", "Ti", "Ti", "Ti", "Ti", "Ti", "N", "N", "N", "N", "N", "N", "N", "N", "Ti", "Ti", "Ti", "Ti", "Ti", "Ti", "Ti", "Ti", "N", "N", "N", "N", "N", "N", "N", "N", "O", "O", "O", "O", "O", "O"], "positions": [[2.112, 4.224, 2.0], [4.224, 6.336, 2.0], [2.112, 0.0, 2.0], [4.224, 2.112, 2.0], [6.336, 4.224, 2.0], [0.0, 6.336, 2.0], [6.336, 0.0, 2.0], [0.0, 2.112, 2.0], [4.224, 4.224, 2.0], [6.336, 6.336, 2.0], [4.224, 0.0, 2.0], [6.336, 2.112, 2.0], [0.0, 4.224, 2.0], [2.112, 6.336, 2.0], [0.0, 0.0, 2.0], [2.112, 2.112, 2.0], [4.224, 4.224, 4.112], [6.336, 6.336, 4.112], [4.224, 0.0, 4.112], [6.336, 2.112, 4.112], [0.0, 4.224, 4.112], [2.112, 6.336, 4.112], [0.0, 0.0, 4.112], [2.112, 2.112, 4.112], [6.336, 4.224, 4.112], [0.0, 6.336, 4.112], [6.336, 0.0, 4.112], [0.0, 2.112, 4.112], [2.112, 4.224, 4.112], [4.224, 6.336, 4.112], [2.112, 0.0, 4.112], [4.224, 2.112, 4.112], [6.342, 4.23, 6.365], [-0.084, 6.25, 6.263], [6.262, 0.001, 6.329], [0.015, 2.183, 6.303], [2.113, 4.151, 6.331], [4.295, 6.351, 6.303], [2.189, 0.076, 6.344], [4.221, 2.11, 6.433], [-0.002, 4.215, 6.2], [2.112, 6.328, 6.272], [-0.008, -0.002, 6.271], [2.129, 2.116, 6.206], [4.233, 4.225, 6.263], [6.329, 6.334, 6.199], [4.228, 0.018, 6.206], [6.336, 2.12, 6.263], [1.165, 3.085, 9.433], [2.097, 6.379, 8.232], [0.041, -0.018, 8.23], [4.029, 1.916, 10.24], [4.227, 4.294, 8.689], [7.395, 5.282, 9.441], [5.197, -0.947, 9.434], [6.405, 2.111, 8.686], [2.196, 4.292, 8.3], [4.123, 6.295, 8.347], [1.959, -0.153, 8.223], [4.311, 2.202, 8.364], [6.285, 4.171, 8.325], [0.058, 6.392, 8.34], [6.402, 0.081, 8.298], [-0.043, 2.007, 8.347], [6.325, 6.415, 10.385], [2.162, 2.041, 10.486], [0.077, 4.21, 10.385], [4.124, 3.892, 10.392], [6.002, 2.004, 10.39], [4.145, 0.048, 10.482]], "held_atoms": [0, 1, 2, 3, 4, 5, 6, 7, 8, 9, 10, 11, 12, 13, 14, 15, 16, 17, 18, 19, 20, 21, 22, 23, 24, 25, 26, 27, 28, 29, 30, 31], "kicked_atoms": [65], "direction_of_the_kick": [0, 0, 1], "moves_of_over_0.2_Å_by_the_end_of_the_trial_at_11.04_eV": {"Ti 51": [0.13, 0.03, 0.37], "O 65": [0.9, 0.41, 4.1], "O 67": [-0.46, -0.09, 0.11], "O 69": [-0.2, 0.03, -0.04]}}, "run_times": ["r²SCAN relaxation in VASP (70 atoms): 917 s on 32 vCPUs (AMD EPYC).", "single point in VASP (r²SCAN), 7 runs (69 to 70 atoms): 142 to 1,312 s each on 32 vCPUs (AMD EPYC, Intel Xeon).", "single points of a free atom or molecule in VASP, in several spin states (r²SCAN) (1 atoms): 37 s on 16 vCPUs (AMD EPYC).", "a leg of a r²SCAN trajectory in VASP, 11 runs (70 atoms): 1,474 to 8,405 s each on 32 vCPUs (AMD EPYC, Intel Xeon).", "single points in VASP (r²SCAN, r²SCAN+rVV10, PBEsol, RPBE), 2 runs (69 to 70 atoms): 267 to 275 s each on 32 vCPUs (AMD EPYC, Intel Xeon).", "single points of a free atom or molecule in VASP, in several spin states (r²SCAN, r²SCAN+rVV10, PBEsol, RPBE) (1 atoms): 45 s on 16 vCPUs (AMD EPYC).", "r²SCAN single point in VASP, with Bader's charges by critic2 (70 atoms): 158 s on 32 vCPUs (AMD EPYC)."]}